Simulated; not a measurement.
{"formula": "YGa2", "space_group": "P6/mmm", "property": "relaxed structure and ground state", "method": {"name": "r²SCAN+D3", "program": "dft", "in_general": "The crystal is relaxed with density functional theory in a plane-wave PAW code, using r²SCAN+D3, with spin. That is r²SCAN, a meta-GGA functional, with the D3(BJ) correction for dispersion forces. DFT starts from a learned potential's guess (PET-MAD or PET-OMat) where that lies near the starting structure, and from the starting structure too where the guess goes far. A few collinear magnetic orders are tried wherever a moment survives, and the relaxation keeps the starting symmetry unless such an order lowers it. All this is at 0 K, for perfectly ordered crystals, without zero-point energy, spin–orbit coupling or a Hubbard U. D3 adds an attraction between pairs of atoms, whose strength goes by their elements and their numbers of neighbours. It is used with Becke–Johnson damping and without its three-body term. D4 has one, but its pair terms differ too, since they depend on charges and have other fitted numbers. In the binding between layers, chains or molecules, that difference outweighed the triples in about half of 38 crystals that we compared. For some elements the pairs' strength can change abruptly with the number of neighbours, which put steps of up to 75 meV per atom in the energies of their measured crystals as we scaled the cells. Such steps turned up with Cr, Mn, Fe, Co, Ni, Ge, Mo, Tc, Ru, Pd, In, Sn, W, Re, Tl and Pb, though seldom with some of them."}, "values": {"volume_Å3_per_atom": 20.47, "density_g_per_cm3": 6.17, "formation_energy_eV_per_atom": -0.795, "band_gap_eV": 0.0, "magnetic_order": "none"}, "structure": {"cell": {"a": 4.159, "c": 4.1}, "sites": [["Y", "1a", 0, 0, 0], ["Ga", "2d", "1/3", "2/3", 0.5]], "relaxed_in": "r²SCAN+D3", "starting_structure": "a measured one from the Crystallography Open Database", "before_relaxation": {"space_group": "P6/mmm", "cell": {"a": 4.217, "c": 4.111}, "sites": [["Y", "1a", 0, 0, 0], ["Ga", "2d", "1/3", "2/3", 0.5]]}}, "measured": ["Measured at an unlisted temperature: a = 4.217 Å and c = 4.111 Å (Yatsenko et al., Journal of the Less-Common Metals 64, 185, 1979; COD 1523117). The relaxed volume is 3.0% smaller."], "notes_on_the_results": {"notes": ["Relaxed YGa₂: space group P6/mmm, 3 atoms in the primitive cell, 20.47 Å³ per atom, 6.17 g/cm³", "Neighbours: Y has 12 Ga at 3.16 Å. Ga has 3 Ga at 2.40 Å and 6 Y at 3.16 Å.", "Formation energy: −0.795 eV per atom, from hcp Y (space group P6_3/mmc, ferromagnetic in r²SCAN+D3, unlike the real metal; the moments lower it by about 40 meV per atom) and α-Ga (space group Cmce).", "Magnetism: no moments. No lower state came from starting with parallel spins.", "Band gap (r²SCAN+D3): none, so it is a metal. The density of states at the Fermi level, averaged over about 0.1 eV, is 0.36 per eV per atom."]}, "run_times": {"this_calculation": ["r²SCAN+D3 single point, 4 runs (3 atoms): from 4 s to 6 s (both of those: 9×9×9 k-mesh, spin-polarised, light settings) on 4 vCPUs (Intel Xeon), summing to 21 s.", "r²SCAN+D3 relaxation (3 atoms, 9×9×9 k-mesh, 5 steps): 7 s on 4 vCPUs (AMD EPYC).", "r²SCAN+D3 relaxation (3 atoms, 16×16×16 k-mesh, 5 steps): 6 s on 16 vCPUs (Intel Xeon).", "r²SCAN+D3 single point with band energies (3 atoms, 10×10×10 k-mesh, bands at 278 k-points): 6 s on 4 vCPUs (Intel Xeon).", "s-dftd3, D3 dispersion energies at several volumes (3 atoms): 1 s on 4 vCPUs (AMD EPYC).", "Together these used 3.9 vCPU-minutes."]}}